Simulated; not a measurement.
{"formula": "CeOs2B2", "space_group": "Fddd", "property": "Mössbauer parameters", "of": {"nucleus": "189Os"}, "method": {"name": "r²SCAN", "program": "dft", "known_error": "These runs use the DFT code's usual PAW data, as the ground state did."}, "notes": ["The parameters are for atoms at rest. Velocities are for the γ ray of 36.2 keV. The coupling is eQVzz, for the ground level's tabulated quadrupole moment Q of +860 mb (Stone, IAEA, INDC(NDS)-0833, 2021).", "The hyperfine field rests on the calculated magnetic order, leaves out its orbital and dipolar parts, which can be as large, and isn't given as a value. It has hardly been tested at this nucleus, and may be several times off.", "The isomer shift is against a source of ¹⁸⁹Ir, from the density at the nucleus by a straight line that is fitted to the measured shifts of 5 sites. So few sites, none of them in an alloy, make the known error itself unsure, and three of them are complex ions, which we calculated in salts of our own choice. We haven't compared this nucleus's calculated couplings with measured ones.", "Spin–orbit coupling is left out, which can move the gradients at and beside Ce and Os. In our tests it moved some heavy elements' by next to nothing, and Bi's in Bi₂Se₃ by over half.", "The gradients are those of the magnetic state, whose order, uneven filling of the orbitals or slight distortion can give a site a gradient or an asymmetry that the structure's symmetry forbids.", "The remaining notes are on the crystal's structure and ground state.", "r²SCAN leaves the 4f electron of trivalent Ce at the Fermi level, which can make an insulator a metal. A partly filled 4f shell has several states in r²SCAN, and a calculation can end in one that is up to 0.1 eV per atom above the lowest.", "r²SCAN can give a metal moments that are too large, or that the real one lacks, and can choose the wrong order."], "caution": "The crystal's structure or ground state is in some doubt; see the notes after the results.", "values": {"sites": {"Os": {"isomer_shift_mm_per_s": -0.98, "quadrupole_coupling_mm_per_s": 25.27, "Vzz_1e21_V_per_m2": 35.5, "asymmetry": 0.44, "Vzz_axis": "at 65° to its shortest bond (to B)", "contact_hyperfine_field_T": null}}}, "structure": {"origin_choice": 2, "cell": {"a": 6.608, "b": 9.008, "c": 10.028}, "sites": [["Ce", "8a", 0.125, 0.125, 0.125], ["Os", "16g", 0.125, 0.125, 0.4872], ["B", "16f", 0.125, 0.4405, 0.125]], "relaxed_in": "r²SCAN", "starting_structure": "a calculated one from the Materials Project"}, "ground_state": {"method": "r²SCAN", "program": "dft", "energy_above_hull_meV_per_atom": 0, "magnetic_order": "ferromagnetic", "kind_of_order_is_decided_in_this_method": false}, "notes_on_the_results": {"notes": ["At Os the calculation gives a contact hyperfine field of −5.3 T, counted as positive along the crystal's net spin moment.", "By Löwdin's projections in the DFT code, Os's d orbitals hold 6.90 electrons, and dxy + dx²−y² − (dxz + dyz)/2 − dz² is −0.20, with z along the axis of Vzz. These counts move charge from anions to cations, so they compare only between sites with like neighbours, and to about 0.03 electron. A positive imbalance makes Vzz more positive, but uneven p orbitals, which aren't counted, often outweigh it.", "The remaining notes are on the crystal's structure and ground state.", "The magnetic order is undecided, since the lowest states are too close to rank with confidence."]}, "run_times": {"this_property": ["r²SCAN single point with electric field gradients (10 atoms, 2,592 k-points, spin-polarised): 2.0 min on 16 vCPUs (Intel Xeon).", "r²SCAN single point with electric field gradients on a coarser k-mesh as a check (10 atoms, 1,372 k-points, spin-polarised): 86 s on 16 vCPUs (Intel Xeon).", "r²SCAN single point (10 atoms, 576 k-points, spin-polarised): 65 s on 16 vCPUs (AMD EPYC).", "Together these used 72 vCPU-minutes."]}}